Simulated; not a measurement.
{"film": "amorphous In–Si oxide (In:Si = 5:1)", "atoms_in_a_cell": {"In": 50, "Si": 10, "O": 95}, "method": "Plane-wave PAW calculations in our DFT code, on periodic amorphous cells of 52 to 72 metal atoms, which a learned potential quenched and r²SCAN relaxed. The other methods are single points there, and the nuclei are at rest. DD-PBE0 has 1/ε∞ of exact exchange, and HISS is a double range-separated hybrid. DD-RSH-CAM has Thomas and Fermi's range here, counting any filled outer d shells, which isn't fitted to ε(q) as the published method's is. In the gaps that share is 0.274 and that range 1.26 Å⁻¹, while for ε∞ DD-PBE0's share is 1.11 over r²SCAN's ε∞ of the cell. The structures are from the one k-point (¼, ¼, ¼), and the levels and masses from a 2×2×2 mesh that includes Γ. Permittivities are by perturbation theory, with the field on a shifted 2×2×2 mesh in r²SCAN, and at that one k-point in DD-PBE0, which lowered a hybrid's ε∞ by 1% in a cell of InGaZnO₄. The middle of the smooth cutoff is at 540 eV, or 510 in the hybrids and 570 in TASK, and the ageing's trials were at 330.", "film's_making": "The film is modelled by 6 cubic and periodic cells of 155 atoms, with no surface and no hydrogen of their own. They're fully oxidised (In at +3, Si at +4), so no cation dopes them, and they have no carriers. A learned potential cooled each from a melt, at 30 K/ps from 1,900 to 700 K, at no pressure. Its cations began mixed at random, and cells so small can't show whether they would separate. r²SCAN relaxed the cells to zero pressure, though a cube keeps a shear stress, mostly of 1 to 2 GPa, and aged them: it put a vacancy (neutral, and +2) or a proton at each O, or a hydride beside each metal atom, relaxed, undid that and relaxed again, and kept forms that were over 0.04 eV lower with no O–O or metal–metal bond. A wider search can still find lower ones. A sputtered or ALD film isn't made so, and its structure may differ.", "definitions": "The gap is from the highest filled level to the lowest empty one. The former is a localised tail state, so it isn't a Tauc gap. An edge's zero is the electrostatic potential within 0.5 Å of the O nuclei, less the free atom's, as a mean. It depends on the PAW datasets, so only changes between films in one method mean anything. Those aren't band offsets, since the zero moves with O's neighbours, as a core level does. The mass is the mean of three at the conduction band's minimum, with no carriers. The ions' part is harmonic and at fixed strain, and one soft mode can raise it greatly, so a film's is its cells' median. A metal atom is bonded to each O within 2.65 Å for In and 2.15 Å for Si. The number of atoms that a state is spread over is the inverse of the sum of their shares' squares. Bragg strength is the mean of the three largest |⟨exp(ik·r)⟩|², and crystal-like atoms are counted by Steinhardt's q₆, each for the more ordered of the cations and the anions. A cell that passed 0.35 or 25% was dropped.", "known_errors": "The following tests are of the same methods in amorphous In–Ga–Zn oxides, and not in this film. In one cell of InGaZnO₄, Γ alone gave gaps within 0.05 eV (1.1%) of this mesh's in r²SCAN, TASK, HSE06, PBE0, DD-RSH-CAM and G₀W₀, and finer meshes raised r²SCAN's ε∞ by 0.4%. G₀W₀'s gap there, at Γ, was 21% wider from HSE06 than from r²SCAN. Before any ageing, eight cells of InGaZnO₄ that were three times as large had mean gaps at Γ 11 ± 4% narrower in r²SCAN and 7 ± 2% in HSE06 than eight of 168 atoms (with standard errors). So the gap isn't converged in size, probably since a larger cell holds a deeper tail state. In r²SCAN those cells were 1.3 ± 0.8% denser, and their mean bonds 0.1 to 0.2% longer. For ten cells drawn at random across the films, r²SCAN in VASP (at 600 eV, with its own PAW datasets) gave gaps at Γ 1.2 to 2.7% narrower than our DFT code's, and pressures of 0.8 to 1.1 GPa, which our DFT code's stiffnesses turn into 0.8 to 1.2% more volume. With harder datasets, at 750 eV and Γ alone, one of them had −0.6 GPa.", "lab_check": "Measured amorphous oxides with Sn, Si or Mg were compared with the nearest of our films, or with a mean of two. Films with W, Al, Hf or any other added cation weren't checked, nor were any masses, edges or permittivities. Four densities, of In–Si and In–Sn oxides, were 7.2% off in r²SCAN (root mean square), and their changes by 60% of the measured ones, which misses our bars of 5 and 50%. In–Si's three were 5 to 9% too high and In–Sn's 4% too low, but they were measured in different ways. With no bar set, ours were 16 and 21% denser than an ALD Sn–Zn oxide and SnO₂ from solution. The peaks of nine In–O, Sn–O and Zn–O bond lengths were 0.8% off (root mean square), within our bar of 2%. Against six measured gaps of oxides with Sn or Mg, HSE06's were 17 to 45% too narrow (31% on average), which misses our bar of 15%, r²SCAN's 63% and TASK's 36%, while DD-RSH-CAM's were on average 18% too wide. HISS's and DD-PBE0's were 12 and 15% off, either way (root mean squares). No method gave the changes from film to film better than guessing none, though the papers' ways of reading a gap differ by about as much as their films do. A measured gap is an extrapolated onset, which leaves out the tail states that set these.", "network_in_r²SCAN": {"percent_of_atoms_by_their_number_of_bonds": {"In": {"4": 2, "5": 39, "6": 57, "7": 2}, "Si": {"4": 100}, "O": {"2": 3, "3": 58, "4": 38, "5": 0}}, "bonds'_quartiles_Å": {"In–O": [2.108, 2.165, 2.238], "Si–O": [1.619, 1.632, 1.643]}, "percent_of_linked_polyhedra_that_share": {"a corner": 72, "an edge": 27, "a face": 1}, "radius_of_a_cell's_widest_void_to_the_nuclei_Å": 2.6, "Bragg_strength": 0.19, "percent_of_crystal-like_atoms": 3, "mean_Bader_charges_e": {"In": 1.96, "Si": 3.31, "O": -1.38}}, "edge_states_in_HSE06": {"highest_filled": {"atoms_that_it_is_spread_over": 5, "percent_on": {"In": 5, "Si": 0, "O": 95}}, "lowest_empty": {"atoms_that_it_is_spread_over": 130, "percent_on": {"In": 45, "Si": 2, "O": 53}}}, "warnings_on_these_values": ["permittivities: soft_polar_mode (in 6 of 6 cells)", "DD-PBE0's ε∞: coarse_field_mesh (in 6 of 6 cells)"], "values": {"gap, in eV": {"mean": {"r²SCAN": 1.38, "TASK": 2.32, "HSE06": 2.38, "HISS": 3.33, "DD-PBE0": 3.31, "DD-RSH-CAM": 4.03}, "standard_deviation_over_cells": {"r²SCAN": 0.11, "TASK": 0.12, "HSE06": 0.1, "HISS": 0.1, "DD-PBE0": 0.1, "DD-RSH-CAM": 0.1}}, "valence edge against a reference at the O atoms, in eV": {"mean": {"r²SCAN": -10.33, "TASK": -10.85, "HSE06": -11.07, "HISS": -12.11, "DD-PBE0": -11.65, "DD-RSH-CAM": -12.39}, "standard_deviation_over_cells": {"r²SCAN": 0.1, "TASK": 0.11, "HSE06": 0.09, "HISS": 0.08, "DD-PBE0": 0.09, "DD-RSH-CAM": 0.08}}, "conduction edge against a reference at the O atoms, in eV": {"mean": {"r²SCAN": -8.95, "TASK": -8.53, "HSE06": -8.68, "HISS": -8.78, "DD-PBE0": -8.34, "DD-RSH-CAM": -8.37}, "standard_deviation_over_cells": {"r²SCAN": 0.02, "TASK": 0.02, "HSE06": 0.02, "HISS": 0.03, "DD-PBE0": 0.02, "DD-RSH-CAM": 0.03}}, "electron's effective mass, in m₀": {"mean": {"r²SCAN": 0.248, "TASK": 0.298, "HSE06": 0.264}, "standard_deviation_over_cells": {"r²SCAN": 0.007, "TASK": 0.009, "HSE06": 0.008}}, "optical permittivity ε∞": {"mean": {"r²SCAN": 4.03, "DD-PBE0": 3.65}, "standard_deviation_over_cells": {"r²SCAN": 0.06, "DD-PBE0": 0.07}}, "ions' part of the static permittivity": {"median": {"r²SCAN": 10.0}, "standard_deviation_over_cells": {"r²SCAN": 1.9}}, "density, in g/cm³": {"mean": {"r²SCAN": 6.14}, "standard_deviation_over_cells": {"r²SCAN": 0.12}}, "mean In–O bond, in Å": {"mean": {"r²SCAN": 2.187}, "standard_deviation_over_cells": {"r²SCAN": 0.008}}, "mean Si–O bond, in Å": {"mean": {"r²SCAN": 1.632}, "standard_deviation_over_cells": {"r²SCAN": 0.001}}, "mean number of bonds of In": {"mean": {"r²SCAN": 5.58}, "standard_deviation_over_cells": {"r²SCAN": 0.11}}, "mean number of bonds of Si": {"mean": {"r²SCAN": 4.0}, "standard_deviation_over_cells": {"r²SCAN": 0.0}}, "mean number of bonds of O": {"mean": {"r²SCAN": 3.36}, "standard_deviation_over_cells": {"r²SCAN": 0.06}}}, "ageing_in_r²SCAN": {"trials": 5239, "distinct_lower_forms_found,_summed_over_their_rounds": 44, "lower_forms_taken": 16, "each_cell's_fall_in_energy_eV": [0.38, 1.32, 0.23, 1.0, 1.58, 0.2], "like_trials_afterwards_at_random_sites": 144, "falls_of_over_0.04_eV_in_those": []}, "note_on_the_runs": "A run of the ageing, or of its test, holds up to about 50 relaxations, of which only the longest gives the steps and atoms below. A figure in a warning there is one run's.", "run_times": ["anneals by molecular dynamics, and relaxations with a learned potential, and not DFT, 3 runs (155 atoms): 42 to 335 s each on one shared H100.", "r²SCAN relaxation of the atoms and the volume, in our DFT code, 21 runs (155 atoms): 19 to 252 s each on 16 vCPUs (AMD EPYC, Intel Xeon).", "rough r²SCAN relaxations that age the cell, in our DFT code, 1751 runs (154 to 156 atoms): 145 to 3,425 s each on 8 vCPUs (AMD EPYC, Intel Xeon).", "rough r²SCAN relaxations that age the cell, in our DFT code (156 atoms): 1,989 s on 4 vCPUs (Intel Xeon).", "r²SCAN relaxations of the ageing's lower forms, in our DFT code, 15 runs (155 atoms): 26 to 676 s each on 16 vCPUs (AMD EPYC, Intel Xeon).", "permittivities by perturbation theory, in r²SCAN and then DD-PBE0, in our DFT code, 6 runs (155 atoms): 69 to 101 s each on one H100.", "single points in r²SCAN, TASK, HSE06, HISS, DD-PBE0, DD-RSH-CAM, with the search for lower states, in our DFT code, 6 runs (155 atoms): 142 to 190 s each on one H100.", "effective masses by perturbation theory, in r²SCAN, TASK and HSE06, in our DFT code, 6 runs (155 atoms): 21 to 35 s each on one H100.", "r²SCAN relaxations that test the cell's ageing, in our DFT code, 6 runs (154 to 156 atoms): 1,866 to 3,206 s each on 16 vCPUs (Intel Xeon)."]}